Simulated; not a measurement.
{"formula": "InNbO4", "space_group": "Cmcm", "property": "effective masses", "method": {"name": "r²SCAN without spin–orbit coupling or phonons, as the bare bands' conductivity masses, averaged over each edge's carriers at 300 K", "program": "The DFT code and BoltzTraP2 26.3.1", "known_error": "In our tests against HSE06 with spin–orbit coupling, r²SCAN's mean masses were 8% off for the electrons of 12 semiconductors and 13% off for the holes of nine, which were mostly too light."}, "notes": ["A carrier's mass is the harmonic mean over directions.", "The distance to the next band is the least at one k-point, among the states within 0.1 eV of the edge.", "Coordinates of k are in the reciprocal axes of the conventional cell.", "The remaining notes are on the crystal's structure and ground state.", "In a wide-gap oxide of Ti, V, Nb, Ta, Mo or W, the gap in r²SCAN is typically 0 to 15% below the measured edge of absorption, by our tests."], "caution": "The crystal's structure or ground state is in some doubt; see the notes after the results.", "structure": {"cell": {"a": 6.006, "b": 8.875, "c": 6.652}, "sites": [["In", "4a", 0, 0, 0], ["Nb", "4c", 0, 0.3565, 0.25], ["O", "8f", 0, 0.2372, 0.0313], ["O", "8g", 0.2374, 0.978, 0.25]], "relaxed_in": "r²SCAN", "starting_structure": "a calculated one from the Alexandria database"}, "values": {"electron_mass_mₑ": 0.8, "electron_masses_by_direction_mₑ": {"along c": 0.42, "along b": 0.91, "along a": 3.6}, "electron_density_of_states_mass_mₑ": 1.1, "effective_density_of_conduction_states_at_300_K_per_cm3": 2.9e+19, "conduction_bottom_at": "Γ", "distance_to_the_next_conduction_band_eV": 1.13, "hole_mass_mₑ": 1.4, "hole_masses_by_direction_mₑ": {"along a": 0.81, "along b": 2.1, "along c": 2.6}, "hole_density_of_states_mass_mₑ": 1.6, "effective_density_of_valence_states_at_300_K_per_cm3": 5.1e+19, "valence_top_at": "zone-boundary point k = (0, 1, 0)", "distance_to_the_next_valence_band_eV": 0.25}, "ground_state": {"method": "r²SCAN", "program": "dft", "energy_above_hull_meV_per_atom": 137, "magnetic_order": "none"}, "notes_on_the_results": {"notes": ["The remaining notes are on the crystal's structure and ground state.", "The crystal lies 137 meV per atom above another structure of this formula, a measured one (COD 1524100) in space group P2/c."]}, "run_times": {"this_property": ["r²SCAN single point with band energies, 2 runs (12 atoms, 48 k-points): 10 s (bands at 60 k-points) and 14 s (bands at 87 k-points) on 4 vCPUs (AMD EPYC).", "r²SCAN single point with band energies, 4 runs (12 atoms, 48 k-points): from 8 s (bands at 255 k-points) to 10 s (bands at 320 k-points) on 16 vCPUs (AMD EPYC), summing to 37 s.", "BoltzTraP2, band interpolation and Boltzmann transport (12 atoms, 4 bands, 565 irreducible k-points): 22 s on 4 vCPUs (AMD EPYC).", "Together these used 13 vCPU-minutes."]}}